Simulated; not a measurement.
{"formula": "EuCdGeSe4", "space_group": "Ama2", "property": "relaxed structure and ground state", "method": {"name": "r²SCAN", "program": "dft", "in_general": "The crystal is relaxed with density functional theory in a plane-wave PAW code, using r²SCAN, a meta-GGA functional, with spin. DFT starts from a learned potential's guess (PET-MAD or PET-OMat) where that lies near the starting structure, and from the starting structure too where the guess goes far. A few collinear magnetic orders are tried wherever a moment survives, and the relaxation keeps the starting symmetry unless such an order lowers it. All this is at 0 K, for perfectly ordered crystals, without zero-point energy, spin–orbit coupling, a Hubbard U or long-range dispersion forces.", "caveats": ["r²SCAN can make the volume of a compound of divalent Eu 5% too small. It also binds trivalent Eu too weakly, by about 0.6 eV for each Eu atom beyond its usual error, in our test against measurement."]}, "notes": ["r²SCAN can make the volume of a compound of divalent Eu 5% too small. It also binds trivalent Eu too weakly, by about 0.6 eV for each Eu atom beyond its usual error, in our test against measurement."], "caution": "Some of these results are doubtful; see the notes after them.", "structure": {"cell": {"a": 10.77, "b": 10.653, "c": 6.719}, "sites": [["Eu", "4a", 0, 0, 0], ["Cd", "4b", 0.25, 0.1655, 0.4399], ["Ge", "4b", 0.25, 0.2809, 0.9893], ["Se", "4b", 0.25, 0.0882, 0.8061], ["Se", "4b", 0.25, 0.437, 0.7434], ["Se", "8c", 0.074, 0.2691, 0.2033]], "relaxed_in": "r²SCAN", "starting_structure": "a measured one from the Crystallography Open Database", "before_relaxation": {"space_group": "Ama2", "cell": {"a": 10.752, "b": 10.627, "c": 6.674}, "sites": [["Eu", "4a", 0, 0, 0], ["Cd", "4b", 0.25, 0.1682, 0.4393], ["Ge", "4b", 0.25, 0.2798, 0.9868], ["Se", "4b", 0.25, 0.0885, 0.8016], ["Se", "4b", 0.25, 0.4365, 0.7431], ["Se", "8c", 0.0749, 0.2696, 0.2008]]}}, "values": {"volume_Å3_per_atom": 27.53, "density_g_per_cm3": 5.63, "formation_energy_eV_per_atom": -1.036, "cohesive_energy_eV_per_atom": 3.5, "band_gap_eV": 0.2, "least_direct_gap_eV": 0.2, "magnetic_order": "antiferromagnetic", "net_spin_moment_μB_per_formula_unit": 0.0, "largest_atomic_spin_moment_μB": 6.87}, "measured": ["The calculation began from the structure of COD 7701945 (Xing et al., Dalton Transactions, 2019, doi:10.1039/C9DT03755A)."], "notes_on_the_results": {"notes": ["Relaxed EuCdGeSe₄: space group Ama2, 14 atoms in the primitive cell, 27.53 Å³ per atom, 5.63 g/cm³", "Neighbours: Eu has 8 Se at 3.13 to 3.27 Å. Cd has 5 Se (4 at 2.59 to 2.77 and 1 at 3.54 Å) and 1 Ge at 3.27 Å [2 more Se at 3.97 Å]. Ge has 4 Se (1 at 2.34, 2 at 2.38 and 1 at 2.39 Å) [GeSe₄ tetrahedron, angles 104 to 118°]. Se1 has 1 Ge at 2.39 Å, 1 Cd at 2.59 Å (Ge–Se–Cd 102°) and 2 Eu at 3.13 Å. Se2 has 1 Ge at 2.34 Å, 2 Cd at 2.77 and 3.54 Å and 2 Eu at 3.22 Å. Se3 has 1 Ge at 2.38 Å, 1 Cd at 2.71 Å (Ge–Se–Cd 80°) and 2 Eu at 3.26 and 3.27 Å.", "Formation energy: −1.036 eV per atom, from distorted bcc Eu (space group Cmme, antiferromagnetic in r²SCAN), hcp Cd (space group P6_3/mmc), Ge (space group Fd-3m) and trigonal Se (space group P3_121).", "Magnetism: antiferromagnetic, with no net moment. Spins are opposed in half of the Eu–Eu pairs at 5.38 Å and in all at 6.30 Å. The spins form (120) layers 2.4 Å apart, two up and two down. The pairs that Se bridges at over 140° are Eu–Se–Eu at 6.30 Å (149°), all opposed. The moments within atomic spheres, whose radii are about 0.4 of each atom's shortest bond and so grow with it, are Eu ±6.87 μB.", "This is the lowest state found from nine collinear starts. On the structure relaxed from parallel spins, rougher runs with fewer k-points give the states these energies in meV per Eu, by the share of Eu–Eu pairs that are opposed: this order (half at 5.38 Å and all at 6.30 Å), −2.1; none at 5.38 Å and all at 6.30 Å, −2.1; all at 5.38 Å and all at 6.30 Å, −2.1; all at 5.38 Å and half at 6.30 Å, −2.0; parallel, 0. With the full k-points, and relaxed only where that promised a gain, this state lies 1.8 meV per Eu below parallel spins. Relaxing this order promised next to no gain, so its structure is the one to which the parallel start relaxed. The list leaves out further states, from −1.8 up.", "Band gap (r²SCAN): 0.20 eV, direct. That is in the zone of the magnetic cell, which is twice as large as the crystal's primitive cell and folds its bands. But r²SCAN puts europium's filled 4f states too high, so the real gap may be much wider."], "on_the_method": {"caveats": ["Band gap (r²SCAN): 0.20 eV, direct. That is in the zone of the magnetic cell, which is twice as large as the crystal's primitive cell and folds its bands. But r²SCAN puts europium's filled 4f states too high, so the real gap may be much wider."]}}, "run_times": {"this_calculation": ["The learned potential PET-OMat, first guess at the structure, which DFT may not use (14 atoms): 11 s on 4 vCPUs (AMD EPYC).", "r²SCAN single point, 5 runs (spin-polarised): from 18 s (14 atoms, 32 k-points, light settings) to 32 s (28 atoms, 16 k-points, light settings) on 4 vCPUs (AMD EPYC), summing to 2.1 min.", "r²SCAN single point, 10 runs (spin-polarised): from 11 s (28 atoms, 16 k-points, light settings) to 71 s (28 atoms, 48 k-points) on 16 vCPUs, summing to 4.4 min.", "r²SCAN relaxation (14 atoms, 108 k-points, spin-polarised, 5 steps): 32 s on 16 vCPUs (AMD EPYC).", "r²SCAN single point with band energies, 2 runs (28 atoms, 48 k-points, spin-polarised): 1.9 min (bands at 5 k-points) and 1.9 min (bands at 71 k-points) on 16 vCPUs.", "Together these used 2.5 vCPU-hours."]}}